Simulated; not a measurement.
{"formula": "Ba3Mn2O8", "space_group": "R-3m", "property": "orbital make-up of the electronic states", "method": {"name": "r²SCAN+U (U = 1.7 eV on Mn), with Löwdin's projections of the states", "program": "our DFT code", "known_error": "In our tests on eleven compounds of Cr to Ni, VASP's U, which acts on other orbitals than our DFT code's, gave the d states 1 to 9 points more of the valence edge, in one made the lowest empty state another band's, and moved the d states' centre up by up to 0.4 eV and the anion's p down by up to 0.6 in the five where those were compared, while another choice of orbitals often changes a share by 10 to 60% of itself."}, "notes": ["Our DFT code projects the states on free atoms' orbitals, made orthogonal by Löwdin's method, and our own script averages over energy, so counts and shares are approximate.", "A shell's centre is the mean energy of the middle 80% of its filled states, over all its element's atoms, and its marks are the means around their 10% and 90% points. Its count includes its share of the bonds, so a formally empty shell has one too.", "What a shell has below the lowest energy that is counted, as in the 2s bands of N, O and F, is left out, so its count can be short.", "Energies are from the valence-band top, and states are counted down to −12 eV, or −17 for Ba 5p. A shell may have gaps between its marks, so its centre is a mean and needn't be a level. Weight in a distant band can pull a mark far out, and the centre too.", "The U lowers the filled states of the shell that it acts on and raises the empty ones, so these figures depend on its size.", "The shares of the highest filled and the lowest empty state are means over any states that are degenerate with them. Those within 0.3 eV can differ, since a flatter band nearby can outweigh that state.", "The rest of the states lies in shells that aren't named, such as most elements' outer s, or in no orbital, as between the atoms. Most metals' empty p shells aren't projected on, so their neighbours' counts and shares take in part of that weight.", "The empty d shell of Ba is projected on for the shares, and not for the counts.", "The d shell of Ba is wide enough to take in part of the neighbours' states, so its weight in the filled states can be too high.", "These states are calculated without spin–orbit coupling, which would split Ba 5p.", "The remaining notes are on the crystal's structure and ground state.", "In our tests on oxides, the gap in r²SCAN with a U missed measured ones by 0.5 eV on average, and was about as often too wide as too narrow.", "r²SCAN+U can choose the wrong magnetic order, or give one to a crystal that really has none."], "caution": "The crystal's structure or ground state is in some doubt; see the notes after the results.", "values": {"filled_shells": {"Ba 5p": {"electrons_per_atom": 5.9, "centre_eV": -11.23, "lower_mark_eV": -11.6, "upper_mark_eV": -10.3}, "Mn 3d": {"electrons_per_atom": 4.8, "centre_eV": -4.28, "lower_mark_eV": -5.5, "upper_mark_eV": -0.8}, "O 2p": {"electrons_per_atom": 5.0, "centre_eV": -2.87, "lower_mark_eV": -4.8, "upper_mark_eV": -1.1}}, "shares_within_0.3_eV_of_the_valence_band_top_percent": {"O 2p": 60, "Mn 3d": 33, "Ba 5d": 3, "the rest": 3}, "shares_within_0.3_eV_of_the_conduction_band_bottom_percent": {"Mn 3d": 51, "O 2p": 37, "Ba 5d": 5, "the rest": 7}, "shares_of_the_highest_filled_state_percent": {"O 2p": 63, "Mn 3d": 32, "Ba 5d": 2, "the rest": 2}, "shares_of_the_lowest_empty_state_percent": {"Mn 3d": 52, "O 2p": 34, "Ba 5d": 6, "the rest": 7}}, "structure": {"cell": {"a": 5.718, "c": 21.439}, "sites": [["Ba", "3a", 0, 0, 0], ["Ba", "6c", 0, 0, 0.2069], ["Mn", "6c", 0, 0, 0.4071], ["O", "6c", 0, 0, 0.329], ["O", "18h", 0.1608, 0.8392, 0.5657]], "relaxed_in": "r²SCAN+U (U = 1.7 eV on Mn)", "starting_structure": "a measured one from the Crystallography Open Database"}, "ground_state": {"method": "r²SCAN+U", "program": "our DFT code", "energy_above_hull_meV_per_atom": 0, "magnetic_order": "antiferromagnetic"}, "notes_on_the_results": {"notes": ["The highest energy at which Ba 5p holds most of the states is −10.91 eV, and the next band begins 5.25 eV above that.", "The remaining notes are on the crystal's structure and ground state.", "The electrons with a U may settle in several states, and this is the lowest that a search found in this cell."]}, "run_times": {"this_property": ["Our DFT code, r²SCAN+U single point with density of states, 2 runs (13 atoms, 5×5×5 k-mesh, 12×12×12 k-mesh for the density of states, spin-polarised): 74 s to 1.8 min each on 16 vCPUs (AMD EPYC).", "Of these, the runs added for the analysis of the shells used 28 vCPU-minutes.", "Of these, the runs added for the analysis of the band edges used 20 vCPU-minutes."]}}